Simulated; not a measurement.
{"guest": "F", "face": "Mo(111)", "about": "F on the face and between the atoms under it. That bears on whether it gathers at the face of a growing film of Mo, or is buried in it. The face was cut from the crystal with a = 3.15 Å.", "coverage": "5 F atoms in the cell, or 9.7 on each nm². One goes under the face while the others stay on their sites.", "method": "Plane-wave PAW DFT in VASP 6.6.1, with its usual datasets at 450 eV. rev-vdW-DF2 made the structures, from the proposals of the learned potential PET-MAD. RPBE, BEEF-vdW and r²SCAN+rVV10 are single points on those, with all lengths scaled to each one's own lattice. The face is an ideal one, in a small cell with no other defect, and energies are electronic unless they say otherwise. The slab is Mo36, 9.7 Å thick with its lowest 9 atoms held, in a cell of 0.52 nm² by 23.5 Å. Its k-mesh is 3×3 for structures and 5×5 for energies, which are extrapolated from a Gaussian smearing of 0.2 eV, and have a dipole correction. The slab's runs have no spin, and each state was tested for a magnet from one start in rev-vdW-DF2. As the clean slab relaxed, an atom moved by 0.34 Å from the ideal cut. Against rev-vdW-DF2's, lengths are +0.9% in RPBE, +0.6% in BEEF-vdW, +0.0% in r²SCAN+rVV10. A depth is measured from the surface that a ball of radius 4 Å traces as it rolls over the film's nuclei. An atom is on the face where that is negative, shallow down to 2.15 Å, and deep from there to 4.3 Å.", "search": "PET-MAD relaxed 64 layers on the lone atom's sites, and DFT 3 of them. The layer is the lowest whose atoms all stay apart and on the face. The atom that goes under is PET-MAD's most weakly bound, among those whose removal moves no other by over 0.9 Å, if there are any. PET-MAD relaxed 312 starts of that atom, on the face and under it, and found 34 minima that leave the other atoms on their sites. DFT relaxed the lowest few of each zone, and also started in up to three shallow holes where PET-MAD has no minimum. A zone's state is the lowest that ended there. Any structure in which whole planes of the film had slid was set aside, even if lower, since these values are for the unfaulted film. PET-MAD then tried 96 bands between near minima, and 48 pushes of the atom. A top is the highest saddle that DFT converged on the lowest route that was found between two states, and was followed down on both sides. A route may begin at any site on the face whose depth is less than −0.8 Å, since moves along the face are taken to be easier. A lower state or route may exist, and a hop this near the face needn't have the bulk's barrier. Last, as a test, each buried state with a film atom over 0.6 Å off its clean site was shaken at random, by about 0.08 Å an atom, and relaxed again. One such shake can miss an unstable state.", "known_errors": ["Our check against measurements, mostly quoted ones, had only lone atoms in pure metals, with no halogen and only two on a lattice site. It added the interstitials' zero-point energies. For the deepest H's energy against the enthalpy of solution in the bulk, in 14 cases (H), rev-vdW-DF2 was off by a mean 0.11 eV (24% of their mean size), and by 21% in the changes between them, which met our mark. The first figure is 42% in RPBE, 52% in BEEF-vdW and 23% in r²SCAN+rVV10. For the face's state against the deepest, beside the enthalpy of segregation, in 15 cases (C, S, Si and H), rev-vdW-DF2 was off by a mean 0.29 eV (23% of their mean size), and by 56% in the changes between them, which missed our mark. The first figure is 25% in RPBE, 25% in BEEF-vdW and 30% in r²SCAN+rVV10. Those on a lattice site were off by 0.70 eV (50%) and 0.75 eV (79%), against measurements that we had marked beforehand as weak.", "For the barriers against measured ones, most of which are of diffusion in the bulk and were set beside the inner hop's, in 15 cases (C, H, N and O), rev-vdW-DF2 was off by a mean 0.24 eV (18% of their mean size), and by 34% in the changes between them, which missed our mark. The first figure is 17% in RPBE, 19% in BEEF-vdW and 19% in r²SCAN+rVV10.", "In random samples, the differences between a case's states and tops moved by a mean 0.01 eV (1% of their mean size) and at most 0.10 eV, in 174 cases, with two more k-points each way in rev-vdW-DF2. Lone atoms' formation energies then moved by a mean 0.01 eV (1% of their mean size) and at most 0.14 eV, in 171 cases. The Bader charges' grid wasn't tested.", "Our DFT code, a second code with its own datasets, differed on the energies between states and tops by a mean 0.02 eV (1% of their mean size) and at most 0.14 eV, in 122 cases, and in r²SCAN+rVV10 by a mean 0.02 eV (1% of their mean size) and at most 0.15 eV, in 122 cases. It didn't repeat the formation energies.", "On lattice sites, a larger slab moved those differences in rev-vdW-DF2 by a mean 0.11 eV (13% of their mean size) and at most 0.53 eV, in 18 cases, and the formation energies by a mean 0.09 eV (5% of their mean size) and at most 0.59 eV, in 20 cases.", "Between the atoms, a larger slab moved those differences in rev-vdW-DF2 by a mean 0.08 eV (4% of their mean size) and at most 0.37 eV, in 9 cases, and the formation energies by a mean 0.05 eV (4% of their mean size) and at most 0.20 eV, in 9 cases.", "With three times the starts, on the same potential, 1 of 119 states and 1 of 15 tops were new or over 0.05 eV lower."], "states": {"on the face": {"mean_formation_energy_eV": {"from": "HF less ½ H2, in the gas", "rev-vdW-DF2": -1.41, "RPBE": -1.14, "BEEF-vdW": -1.35, "r²SCAN+rVV10": -1.55, "range": "0.41 eV, 30% of their mean size", "signs": "agree"}, "in_rev-vdW-DF2": {"depth_Å": -1.87, "height_over_the_clean_face's_outermost_atoms_Å": 1.29, "nearest_neighbours_Å": {"Mo": [2.1, 2.13]}, "nearest_other_guest_Å": 3.01, "bader_charge_e": -0.66, "largest_move_of_a_film_atom_Å": 0.15, "strain_energy_of_the_film_without_its_guests_on_the_structures_mesh_eV": 0.5, "wavenumbers_cm-1": "116 242 434", "it_and_its_neighbours_Å": "F 0.00 0.00 1.29; Mo 0.41 0.71 -0.64; Mo -0.87 -1.51 0.06; F 0.00 -3.01 1.29; F -0.87 2.94 2.02; F -2.61 -1.50 1.29; F 2.98 0.72 2.02"}}, "shallow": {"energy_over_that_on_the_face_eV": {"rev-vdW-DF2": 4.75, "RPBE": 4.88, "BEEF-vdW": 4.83, "r²SCAN+rVV10": 4.83, "range": "0.13 eV, 3% of their mean size", "signs": "agree"}, "in_rev-vdW-DF2": {"depth_Å": 2.02, "height_over_the_clean_face's_outermost_atoms_Å": -2.56, "nearest_neighbours_Å": {"Mo": [2.07, 2.09, 2.11, 2.12]}, "nearest_other_guest_Å": 4.22, "bader_charge_e": -0.81, "largest_move_of_a_film_atom_Å": 0.74, "strain_energy_of_the_film_without_its_guests_on_the_structures_mesh_eV": 2.66, "wavenumbers_cm-1": "318 441 474", "it_and_its_neighbours_Å": "F 0.00 0.00 -2.56; Mo 0.09 0.93 -4.41; Mo 1.44 -1.48 -2.30; Mo -0.06 1.20 -0.83; Mo -1.28 -1.48 -3.38; F 2.08 -2.76 1.47; F 1.45 2.81 2.26; F -0.46 -1.42 1.39; F -2.67 0.66 2.13"}}, "deep": {"energy_over_that_on_the_face_eV": {"rev-vdW-DF2": 4.93, "RPBE": 5.03, "BEEF-vdW": 4.95, "r²SCAN+rVV10": 5.02, "range": "0.10 eV, 2% of their mean size", "signs": "agree"}, "in_rev-vdW-DF2": {"depth_Å": 3.25, "height_over_the_clean_face's_outermost_atoms_Å": -3.63, "nearest_neighbours_Å": {"Mo": [2.04, 2.04, 2.06, 2.06]}, "nearest_other_guest_Å": 5.49, "bader_charge_e": -0.81, "largest_move_of_a_film_atom_Å": 0.49, "strain_energy_of_the_film_without_its_guests_on_the_structures_mesh_eV": 2.63, "wavenumbers_cm-1": "343 497 547", "it_and_its_neighbours_Å": "F 0.00 0.00 -3.63; Mo 1.86 -0.51 -4.29; Mo -1.09 -0.61 -2.01; Mo 0.40 1.98 -3.22; Mo -1.04 -0.54 -5.32; F -0.04 -2.00 1.48; F -0.87 3.82 2.18; F -2.68 -0.45 1.50; F 2.79 1.78 2.17"}}}, "barriers": {"rates": "By transition-state theory for one atom, at kT/h over the highest in free energy of the top and the two states, with no tunnelling or count of equivalent paths. Only that atom vibrates, harmonically and as in rev-vdW-DF2, with modes under 50 cm⁻¹ raised to that. At a top it has the two modes across its own motion.", "°C": [200, 300, 400], "from the face to the shallow state": "Unknown, which doesn't show that it's high. The search with the potential found no route.", "from the shallow state to the deep state": {"route": "PET-MAD's route has 2 saddles, of which DFT tried the highest 2.", "inward": {"barrier_eV": {"rev-vdW-DF2": 0.43, "RPBE": 0.38, "BEEF-vdW": 0.36, "r²SCAN+rVV10": 0.41, "range": "0.07 eV, 18% of their mean size"}, "rev-vdW-DF2_zero_point_change_to_the_top_eV": -0.02, "rev-vdW-DF2_prefactor_at_300_°C_per_s": "6.9e+12", "log10_rate_constant_per_s": {"rev-vdW-DF2": [8.4, 9.2, 9.7], "RPBE": [9.0, 9.7, 10.2], "BEEF-vdW": [9.2, 9.8, 10.3], "r²SCAN+rVV10": [8.6, 9.4, 9.9], "range": [0.8, 0.6, 0.6]}}, "outward": {"barrier_eV": {"rev-vdW-DF2": 0.25, "RPBE": 0.22, "BEEF-vdW": 0.23, "r²SCAN+rVV10": 0.22, "range": "0.03 eV, 13% of their mean size"}, "rev-vdW-DF2_zero_point_change_to_the_top_eV": -0.03, "rev-vdW-DF2_prefactor_at_300_°C_per_s": "8.3e+12", "log10_rate_constant_per_s": {"rev-vdW-DF2": [10.5, 10.9, 11.3], "RPBE": [10.8, 11.2, 11.5], "BEEF-vdW": [10.7, 11.1, 11.4], "r²SCAN+rVV10": [10.8, 11.2, 11.5], "range": [0.3, 0.3, 0.2]}}, "top_in_rev-vdW-DF2": {"depth_Å": 2.69, "height_over_the_clean_face's_outermost_atoms_Å": -3.18, "nearest_neighbours_Å": {"Mo": [2.0, 2.0, 2.12, 2.35]}, "nearest_other_guest_Å": 4.82, "bader_charge_e": -0.83, "largest_move_of_a_film_atom_Å": 0.53, "strain_energy_of_the_film_without_its_guests_on_the_structures_mesh_eV": 2.8, "wavenumbers_cm-1": "324 634", "it_and_its_neighbours_Å": "F 0.00 0.00 -3.18; Mo -1.63 0.32 -2.06; Mo 1.51 0.36 -4.44; Mo -0.06 -2.11 -3.31; Mo 1.34 0.30 -1.28; F -0.55 -1.22 1.45; F 2.49 -2.09 2.15; F -3.14 0.28 1.50; F 2.33 2.54 2.19"}, "minima_on_its_two_sides_in_rev-vdW-DF2": {"outer": {"is": "shallow", "depth_Å": 2.02, "eV_against_the_top_on_the_structures_mesh": -0.39}, "inner": {"is": "deep", "depth_Å": 3.25, "eV_against_the_top_on_the_structures_mesh": -0.23}}}}, "doubts": ["Some of these results are doubtful; see the notes after them."], "notes_on_the_results": {"doubts": ["The shallow state isn't the lowest that was found. A structure with a further guest on another site lies 0.31 eV lower, in rev-vdW-DF2 on the structures' mesh, and such structures weren't sought for themselves.", "The deep state isn't the lowest that was found. A structure with a further guest on another site lies 0.13 eV lower, in rev-vdW-DF2 on the structures' mesh, and such structures weren't sought for themselves."]}, "run_times": ["rev-vdW-DF2 single points on a crystal at several volumes in VASP (1 atoms): 353 s on 16 vCPUs (AMD EPYC).", "RPBE single points on a crystal at several volumes in VASP (1 atoms): 25 s on 16 vCPUs (AMD EPYC).", "BEEF-vdW single points on a crystal at several volumes in VASP (1 atoms): 420 s on 16 vCPUs (AMD EPYC).", "r²SCAN+rVV10 single points on a crystal at several volumes in VASP (1 atoms): 94 s on 16 vCPUs (AMD EPYC).", "a search with the learned potential PET-MAD, 8 runs (36 to 41 atoms): 17 to 2,061 s each on 16 vCPUs (AMD EPYC, Intel Xeon).", "rev-vdW-DF2 relaxation of a slab in VASP, with the learned potential PET-MAD choosing the steps, 17 runs (36 to 41 atoms): 427 to 2,938 s each on 16 vCPUs (AMD EPYC, Intel Xeon).", "rev-vdW-DF2 single point on a slab in VASP, with Bader's charges by critic2, 9 runs (36 to 41 atoms): 460 to 905 s each on 16 vCPUs (AMD EPYC, Intel Xeon).", "RPBE, BEEF-vdW and r²SCAN+rVV10 single points on a slab in VASP, 5 runs (36 to 41 atoms): 1,402 to 4,219 s each on 16 vCPUs (AMD EPYC, Intel Xeon).", "rev-vdW-DF2 test for spin in VASP (36 atoms): 1,509 s on 16 vCPUs (AMD EPYC).", "rev-vdW-DF2 test for spin, force constants of a guest, and single point without it in VASP, 5 runs (41 atoms): 1,504 to 4,689 s each on 16 vCPUs (AMD EPYC, Intel Xeon).", "rev-vdW-DF2 search for a saddle in VASP, with the learned potential PET-MAD choosing the steps, 2 runs (41 atoms): 986 to 1,898 s each on 16 vCPUs (AMD EPYC).", "rev-vdW-DF2 relaxations from a saddle's two sides in VASP, with the learned potential PET-MAD choosing the steps (41 atoms): 2,510 s on 16 vCPUs (Intel Xeon).", "rev-vdW-DF2 relaxation of a molecule, and its single points in four functionals, in VASP, 2 runs (2 atoms): 132 to 278 s each on 16 vCPUs (AMD EPYC, Intel Xeon)."]}